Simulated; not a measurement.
{"formula": "Sn4GeSe5", "space_group": "I4", "property": "orbital make-up of the electronic states", "method": {"name": "r²SCAN+rVV10, with Löwdin's projections of the states", "program": "our DFT code", "known_error": "In our tests on 61 crystals, our DFT code and VASP agreed within 0.05 eV on a centre and 1 point on a share nine times in ten, but another choice of orbitals often changes a share by 10 to 60% of itself, and typically moves a centre by 0.1 eV, or by 0.3 for an early metal's d and 0.7 for a metal's p."}, "notes": ["Our DFT code projects the states on free atoms' orbitals, made orthogonal by Löwdin's method, and our own script averages over energy, so counts and shares are approximate.", "A shell's centre is the mean energy of the middle 80% of its filled states, over all its element's atoms, and its marks are the means around their 10% and 90% points. Its count includes its share of the bonds, so a formally empty shell has one too.", "Energies are from the valence-band top, and states are counted down to −17 eV. A shell may have gaps between its marks, so its centre is a mean and needn't be a level. Weight in a distant band can pull a mark far out, and the centre too.", "The shares of the highest filled and the lowest empty state are means over any states that are degenerate with them. Those within 0.3 eV can differ, since a flatter band nearby can outweigh that state.", "The rest of the states lies in shells that aren't named, such as most elements' outer s, or in no orbital, as between the atoms.", "These states are calculated without spin–orbit coupling, which would split Se 4p and Sn 5p.", "The remaining notes are on the crystal's structure and ground state.", "With spin–orbit coupling a gap in r²SCAN+rVV10 is usually too narrow, so it needn't be nearer the real one than the gap without."], "caution": "The crystal's structure or ground state is in some doubt; see the notes after the results.", "values": {"filled_shells": {"Sn 5s": {"electrons_per_atom": 1.9, "centre_eV": -6.19, "lower_mark_eV": -9.2, "upper_mark_eV": -1.0}, "Sn 5p": {"electrons_per_atom": 1.8, "centre_eV": null, "lower_mark_eV": null, "upper_mark_eV": -1.3}, "Ge 4s": {"electrons_per_atom": 1.9, "centre_eV": -7.43, "lower_mark_eV": -10.5, "upper_mark_eV": -1.5}, "Ge 4p": {"electrons_per_atom": 1.9, "centre_eV": null, "lower_mark_eV": null, "upper_mark_eV": -1.5}, "Se 4p": {"electrons_per_atom": 4.5, "centre_eV": -3.5, "lower_mark_eV": -7.0, "upper_mark_eV": -1.2}}, "shares_within_0.3_eV_of_the_valence_band_top_percent": {"Se 4p": 42, "Sn 5s": 23, "Sn 5p": 21, "Ge 4p": 5, "Ge 4s": 2, "the rest": 7}, "shares_within_0.3_eV_of_the_conduction_band_bottom_percent": {"Sn 5p": 54, "Se 4p": 12, "Ge 4p": 12, "Sn 5s": 4, "Ge 4s": 1, "the rest": 17}, "shares_of_the_highest_filled_state_percent": {"Sn 5p": 34, "Se 4p": 26, "Sn 5s": 16, "Ge 4p": 8, "Ge 4s": 2, "the rest": 14}, "shares_of_the_lowest_empty_state_percent": {"Sn 5p": 54, "Se 4p": 13, "Ge 4p": 10, "Sn 5s": 5, "Ge 4s": 1, "the rest": 17}}, "structure": {"cell": {"a": 9.36, "c": 5.984}, "sites": [["Sn", "8c", 0.1005, 0.3005, 0], ["Ge", "2a", 0, 0, 0.4804], ["Se", "2a", 0, 0, 0.0498], ["Se", "8c", 0.099, 0.2902, 0.525]], "relaxed_in": "r²SCAN+rVV10", "starting_structure": "a calculated one from the Alexandria database"}, "ground_state": {"method": "r²SCAN+rVV10", "program": "our DFT code", "energy_above_hull_meV_per_atom": 54, "magnetic_order": "none"}, "notes_on_the_results": {"notes": ["Part of Sn 5p lies far down, among the s bands, which pull its lower mark down to −13.0 eV, and can pull its centre too, which comes out at −4.56 eV, so neither is given as a value.", "Part of Ge 4p lies far down, among the s bands, which pull its lower mark down to −12.0 eV, and can pull its centre too, which comes out at −4.32 eV, so neither is given as a value.", "The remaining notes are on the crystal's structure and ground state.", "In r²SCAN+rVV10, a gap as narrow as this crystal's is often half the real one, or less."]}, "run_times": {"this_property": ["Our DFT code, r²SCAN+rVV10 single point with density of states (10 atoms, 6×6×6 k-mesh, 11×11×11 k-mesh for the density of states): 62 s on 16 vCPUs (AMD EPYC)."]}}